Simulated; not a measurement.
{"material": "amorphous Sb₂₆Ge₈S₆₆", "nominal_atomic_percent": {"Ge": 8.0, "S": 66.0, "Sb": 26.0}, "how_its_cells_were_made": "A learned potential (a NEP) cooled 6 melts of about 100 atoms (starting temperature 1200 K) at 0.7 K/ps, under 0.3 GPa, and another, PET-MAD, annealed them. VASP, in r²SCAN+rVV10 without spin, then relaxed each glass's atoms and volume at 0 K. The melts were cooled under a load, which was chosen to bring six trial glasses near their measured densities. So fast a quench leaves more disorder than a real glass has, and the composition may really crystallise or unmix.", "cells": 6, "density": {"method": "The volume that VASP's r²SCAN+rVV10 gave after the learned potential's quench.", "known_error": "It was about 4% under the measured density in 32 chalcogenide glasses and films.", "g_per_cm3": 3.54}, "thermal_conductivity": {"method": "Calculated by the harmonic theory of Allen and Feldman, in r²SCAN+rVV10 without spin, by our plane-wave PAW DFT code. That relaxed each cell's atoms again at its volume, to 0.003 eV/Å, and found its force constants by perturbation theory, at 300 eV and Γ. They were interpolated to 4×4×4 wavevectors, with the long-ranged forces of the Born charges. Those forces are left out in cells 2, 4, 5 and 6, where the filled and empty levels at that k-point, which may be a defect's, lie within 0.5 eV, and the levels there are smeared by 0.05 eV. A mode's diffusivity sums its couplings to the others by the heat flux, and we gave that sum's delta function a Gaussian's standard deviation of 0.51 to 0.54 meV, which is four spacings of the lower half of the modes. The modes have Bose–Einstein statistics, and the structure is frozen at every temperature. Anharmonicity, the long free paths of sound waves, any electrons' heat and a film's interfaces are left out.", "known_error": "It usually reads low, and it failed its check on changes. For about 35 chalcogenide glasses and films at room temperature, it gave a median of about 0.75 of the measured value, and 0.6 to 1.15 for eight in ten. Most bulk selenides read about 0.7, as did Ge₂Sb₂Te₅, the best-measured film, while one laboratory's films and two Te-rich glasses mostly read high. It followed the changes among bulk Ge–Ga–Se glasses, but among like tellurides it did worse than assuming none. Other temperatures are unchecked, and many such glasses soften or crystallise below 600 K.", "numerical_tests": "In tests on about ten chalcogenide cells, another k-point moved the value at 300 K by up to 4%, and the recommended 500 eV by about 1% at most. Leaving out the Born charges' forces lowered it by 2 to 6%. VASP's force constants, with our own sum, gave 7% more in one cell. Twice the atoms moved GeSe₂'s by −1 ± 3%.", "cautions": ["Some of these results are doubtful; see the notes after them."], "at_300_k_w_per_m_k": 0.181, "its_standard_error_over_the_cells": 0.002, "by_cell_at_300_k_w_per_m_k": {"1": 0.182, "2": 0.183, "3": 0.188, "4": 0.177, "5": 0.183, "6": 0.171}, "thermal_diffusivity_at_300_k_mm2_per_s": 0.132, "by_temperature_w_per_m_k": {"100 K": 0.15, "150 K": 0.166, "200 K": 0.174, "250 K": 0.178, "300 K": 0.181, "400 K": 0.183, "500 K": 0.185, "600 K": 0.185}, "notes_on_the_results": {"cautions": ["In cells 1, 2 and 4, some interpolated modes away from Γ are imaginary, and are left out."]}}, "minimum_thermal_conductivity": {"method": "Cahill and Pohl's formula, for comparison, with the speeds of sound from Voigt's averages of VASP's r²SCAN+rVV10 elastic constants. For those a learned potential proposed how the ions follow a strain.", "known_error": "It reads high. For about 35 chalcogenides, the value at 300 K was a median 1.3 times the measured one, and 1.1 to 2.1 for eight in ten. Such cells' Young's moduli average about 14% under the measured ones, so the speeds are probably a little low.", "longitudinal_and_transverse_speeds_km_per_s": [2.59, 1.41], "at_300_k_w_per_m_k": 0.32, "at_high_temperature_w_per_m_k": 0.33}, "thermodynamics": {"method": "Our harmonic sums over the same r²SCAN+rVV10 modes of our DFT code, at constant volume.", "known_error": "They weren't checked against measurements. They leave out anharmonicity, expansion, the glass transition and the configurational entropy.", "heat_capacity_j_per_g_k": {"100 K": 0.245, "150 K": 0.311, "200 K": 0.35, "250 K": 0.373, "300 K": 0.387, "400 K": 0.402, "500 K": 0.41, "600 K": 0.415}, "vibrational_entropy_at_300_k_j_per_k_and_mole_of_atoms": 34.8, "zero_point_energy_mev_per_atom": 36.1}, "vibrations": {"method": "Our sums over the same harmonic r²SCAN+rVV10 modes and Allen–Feldman diffusivities of our DFT code, with the cells pooled. A participation ratio is 1 where all atoms share a mode's energy equally.", "known_error": "They weren't checked against measurements. In four cells of various glasses, VASP's wavenumbers agreed within about 5 cm⁻¹ (root mean square). So small a cell describes the lowest band poorly, and overstates a localised mode's participation ratio.", "columns": ["per cent of the modes", "their mean diffusivity in mm²/s", "per cent of the conductivity at 300 K", "their mean participation ratio at Γ", "per cent of the infrared intensity at Γ, by the Born charges of cells 1 and 3"], "by_wavenumber_per_cm": {"0 to 50": [11.4, 0.385, 36.6, 0.36, 1.2], "50 to 100": [19.1, 0.192, 30.3, 0.38, 4.5], "100 to 150": [17.0, 0.111, 15.3, 0.34, 8.6], "150 to 200": [10.4, 0.053, 4.4, 0.2, 12.0], "200 to 250": [4.6, 0.034, 1.2, 0.07, 14.8], "250 to 300": [11.3, 0.074, 6.0, 0.16, 30.0], "300 to 350": [12.9, 0.056, 4.9, 0.16, 13.6], "350 to 400": [8.0, 0.019, 1.0, 0.08, 11.2], "400 to 450": [3.3, 0.013, 0.3, 0.07, 3.5], "450 to 500": [1.2, 0.002, 0.0, 0.03, 0.4], "500 to 550": [0.7, 0.001, 0.0, 0.02, 0.1], "550 to 600": [0.2, 0.0, 0.0, 0.02, 0.0]}}, "run_times": ["r²SCAN+rVV10 relaxation, perturbation theory with a field and Allen–Feldman sums in our DFT code, 2 runs (100 atoms): 598 to 641 s each on 16 vCPUs (AMD EPYC).", "r²SCAN+rVV10 relaxation, perturbation theory and Allen–Feldman sums in our DFT code, 4 runs (100 atoms): 521 to 592 s each on 16 vCPUs (AMD EPYC)."]}